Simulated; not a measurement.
{"conductor": "RhAl (CsCl type)", "space_group": "Pm-3m (221)", "shape": "a free-standing (100) film with both faces ending in Al", "atoms_in_the_bare_cut's_repeat": "Al3Rh2", "nominal_thickness_nm_at_r²SCAN's_lattice": 0.74, "series": ["The (100) films of RhAl (CsCl type) with both faces ending in Al", "Conductors' bare films of about 0.7 nm in thickness"], "about": "The ballistic conductance counts the channels that are open along the current, with the atoms at rest. It's the most that this perfect periodic structure could pass, with ideal contacts, and isn't a resistivity: a real line conducts far less once it's longer than a mean free path, and roughness can scatter its surface's states most.", "method": "Plane-wave PAW DFT in VASP, in r²SCAN, PBEsol, RPBE and PBEsol+SOC, at 450 eV, with the datasets Al and Rh_pv, about 15 Å of vacuum and no dipole correction. The structure is r²SCAN's, and in PBEsol and RPBE it's scaled evenly to that method's own bulk volume, without being relaxed again. PBEsol+SOC adds spin–orbit coupling to PBEsol's converged potential from a run with no spin, without further self-consistency. The self-consistent run, which gives the work function, has a Gaussian smearing of 0.06 eV, and k-points that span 60 Å or more. In its fixed potential we took the bands and their slopes at 388 k-points in r²SCAN, on a mesh that is 2 times as fine near the Fermi level. Our own script then continued each level linearly across its cell of that mesh, found the chemical potential at 300 K, and averaged the number of open channels over the electrons' energies. The bulk's values are calculated likewise, along the same direction. The nominal thickness is that of a layer that holds the conductor's atoms at the bulk's mean volume for an atom. The excess energy is at 0 K, over as much of the bulk crystal as its atoms make, with the rest as Al metal. That is a lower bound, as the conductor may form a richer compound before it can stand beside that element. 1 fΩ m² is 10⁻¹⁵ Ω m², and one quantum is 77.5 µS.", "structure_found_by": "It's a flat cut through the crystal. It keeps r²SCAN's bulk lattice along its plane, in the shortest repeat. PBEsol relaxed all its atoms, both as cut and from a shaken start with no symmetry. The shaken one ended no lower, to within 4 meV, so r²SCAN then relaxed the other. Longer repeats and other packings weren't searched, so it needn't be the lowest form, and a real film might reconstruct or break up. r²SCAN's relaxation has 0.1 eV of smearing, and k-points that span 40 Å or more. With those it also tried a start with parallel moments and one with mixed signs. The cell is 0.018 eV lower with moments, so it was relaxed again with them, and the other methods start from those. Each method's final run also started from larger moments, whose state is taken, with no further relaxation, if it's over 3 meV lower. Another magnetic order may be lower still.", "tests": "Our sums gave free electrons' exact conductance within 1% in one, two and three dimensions, but they can miscount at a node or a small gap, usually upwards, unless the mesh there is very fine. Several metals' bulk conductances are within about 1% of those that a second code, our DFT code, gave by another method, and CoSi's and CuAl2's within 3%. A finer mesh moved most tested bulks' by at most about 1%. In seven films, of Cu, Ru, Mo, NiAl, MoP, CoSi and NbAs, a cutoff of 600 eV, 5 Å more vacuum, denser k-points or a finer mesh for the bands moved r²SCAN's conductance by at most 1.1%, its excess energy by 0.4% and its work function by 0.03 eV (0.7%). ", "lab_check": "The conductance hasn't been checked against measurements. The work functions missed our check, on 24 clean faces of ten elements, in films of 1.5 nm or more, against Derry, Kern and Worth's recommended values (as arXiv:1902.07811 quotes them). On average r²SCAN's were 0.28 eV (5.9%) off, PBEsol's 0.20 eV (4.2%) and RPBE's 0.41 eV (8.7%), mostly too low, where our mark was 5%. Their changes between faces were 38 to 43% off, against a mark of 35%, though about 89% had the right sign.", "doubts": ["Some of these results are doubtful; see the notes after them."], "results": {"r²SCAN": {"ballistic_conductance_along": {"[010]": {"in_quanta_of_2e2_over_h_per_nm_of_width": 7.28, "per_area_of_the_cross_section_per_fOhm_m2": 0.758, "the_bulk's_per_fOhm_m2": 0.469, "over_the_bulk's": 1.62, "quanta_with_the_chemical_potential_shifted_by_eV": {"-0.2": 6.4, "-0.1": 6.76, "+0.1": 7.01, "+0.2": 7.45}, "percent_in_the_up_spin": 50, "conductivity_over_the_bulk's_if_all_states_had_one_lifetime": 0.964}, "[011]": {"in_quanta_of_2e2_over_h_per_nm_of_width": 6.5, "per_area_of_the_cross_section_per_fOhm_m2": 0.677, "the_bulk's_per_fOhm_m2": 0.412, "over_the_bulk's": 1.64, "quanta_with_the_chemical_potential_shifted_by_eV": {"-0.2": 5.42, "-0.1": 5.95, "+0.1": 6.28, "+0.2": 6.88}, "percent_in_the_up_spin": 50, "conductivity_over_the_bulk's_if_all_states_had_one_lifetime": 0.964}}, "density_of_states_at_the_chemical_potential_per_eV_and_atom_of_the_conductor": 0.586, "the_bulk's_density_of_states": 0.217, "work_function_eV": 4.03, "excess_energy_eV_per_atom": 0.369, "excess_energy_per_nominal_surface_J_m2": 1.67, "moments_in_the_atoms'_spheres_muB": {"least": -0.11, "most": 0.11, "sum": 0.0}}, "PBEsol": {"lengths_scaled_by": 0.9982, "ballistic_conductance_along": {"[010]": {"in_quanta_of_2e2_over_h_per_nm_of_width": 8.09, "per_area_of_the_cross_section_per_fOhm_m2": 0.844, "the_bulk's_per_fOhm_m2": 0.482, "over_the_bulk's": 1.75, "quanta_with_the_chemical_potential_shifted_by_eV": {"-0.2": 5.54, "-0.1": 7.04, "+0.1": 9.21, "+0.2": 11.3}, "conductivity_over_the_bulk's_if_all_states_had_one_lifetime": 0.916}, "[011]": {"in_quanta_of_2e2_over_h_per_nm_of_width": 7.04, "per_area_of_the_cross_section_per_fOhm_m2": 0.734, "the_bulk's_per_fOhm_m2": 0.423, "over_the_bulk's": 1.74, "quanta_with_the_chemical_potential_shifted_by_eV": {"-0.2": 4.63, "-0.1": 5.95, "+0.1": 8.26, "+0.2": 11.0}, "conductivity_over_the_bulk's_if_all_states_had_one_lifetime": 0.916}}, "density_of_states_at_the_chemical_potential_per_eV_and_atom_of_the_conductor": 0.804, "the_bulk's_density_of_states": 0.233, "work_function_eV": 3.98, "excess_energy_eV_per_atom": 0.377, "excess_energy_per_nominal_surface_J_m2": 1.71, "moments_in_the_atoms'_spheres_muB": "none"}, "RPBE": {"lengths_scaled_by": 1.0138, "ballistic_conductance_along": {"[010]": {"in_quanta_of_2e2_over_h_per_nm_of_width": 7.46, "per_area_of_the_cross_section_per_fOhm_m2": 0.766, "the_bulk's_per_fOhm_m2": 0.479, "over_the_bulk's": 1.6, "quanta_with_the_chemical_potential_shifted_by_eV": {"-0.2": 5.7, "-0.1": 7.11, "+0.1": 8.05, "+0.2": 10.0}, "percent_in_the_up_spin": 50, "conductivity_over_the_bulk's_if_all_states_had_one_lifetime": 0.891}, "[011]": {"in_quanta_of_2e2_over_h_per_nm_of_width": 6.48, "per_area_of_the_cross_section_per_fOhm_m2": 0.665, "the_bulk's_per_fOhm_m2": 0.42, "over_the_bulk's": 1.59, "quanta_with_the_chemical_potential_shifted_by_eV": {"-0.2": 4.76, "-0.1": 6.01, "+0.1": 7.21, "+0.2": 9.56}, "percent_in_the_up_spin": 50, "conductivity_over_the_bulk's_if_all_states_had_one_lifetime": 0.891}}, "density_of_states_at_the_chemical_potential_per_eV_and_atom_of_the_conductor": 0.737, "the_bulk's_density_of_states": 0.254, "work_function_eV": 3.82, "excess_energy_eV_per_atom": 0.33, "excess_energy_per_nominal_surface_J_m2": 1.45, "moments_in_the_atoms'_spheres_muB": {"least": -0.07, "most": 0.07, "sum": 0.0}}, "PBEsol+SOC": {"lengths_scaled_by": 0.9982, "ballistic_conductance_along": {"[010]": {"in_quanta_of_2e2_over_h_per_nm_of_width": 8.26, "per_area_of_the_cross_section_per_fOhm_m2": 0.862, "the_bulk's_per_fOhm_m2": 0.478, "over_the_bulk's": 1.8, "quanta_with_the_chemical_potential_shifted_by_eV": {"-0.2": 5.42, "-0.1": 7.05, "+0.1": 9.27, "+0.2": 10.7}, "conductivity_over_the_bulk's_if_all_states_had_one_lifetime": 0.917}, "[011]": {"in_quanta_of_2e2_over_h_per_nm_of_width": 7.19, "per_area_of_the_cross_section_per_fOhm_m2": 0.749, "the_bulk's_per_fOhm_m2": 0.422, "over_the_bulk's": 1.78, "quanta_with_the_chemical_potential_shifted_by_eV": {"-0.2": 4.58, "-0.1": 5.93, "+0.1": 8.53, "+0.2": 10.3}, "conductivity_over_the_bulk's_if_all_states_had_one_lifetime": 0.917}}, "density_of_states_at_the_chemical_potential_per_eV_and_atom_of_the_conductor": 0.919, "the_bulk's_density_of_states": 0.234}}, "agreement_on_the_conductance_per_area": {"[010]": {"range_across_methods_as_percent_of_their_mean": 13, "it_is": "above the bulk's in every method"}, "[011]": {"range_across_methods_as_percent_of_their_mean": 12, "it_is": "above the bulk's in every method"}}, "inside_the_film": {"about": "In r²SCAN. The shares of the conductance along [010] weigh each state by its projections on the atoms' spheres, which favour d orbitals.", "layers": 5, "spacings_of_the_top_layers_in_the_bulk_and_here_A": [[1.489, 1.412], [1.489, 1.579], [1.489, 1.579]], "percent_of_the_conductance_by_layer_from_the_top": [["Al", 8.6], ["Rh", 40.3], ["Al", 2.3], ["Rh", 40.3], ["Al", 8.6]]}, "structure_in_r²SCAN": {"repeat_A": [[2.9774, 0.0, 0.0], [0.0, 2.9774, 0.0]], "currents'_directions": {"[010]": [1.0, 0.0, 0.0], "[011]": [0.707, 0.707, 0.0]}, "atoms_A": [["Al", 1.489, 1.489, 7.509], ["Rh", 2.977, 2.977, 8.921], ["Al", 1.489, 1.489, 10.5], ["Rh", 2.977, 2.977, 12.079], ["Al", 1.489, 1.489, 13.491]], "their_moments_muB": [-0.06, -0.1, 0.0, 0.1, 0.06]}, "notes_on_the_results": {"doubts": ["It has moments in r²SCAN, unlike the bulk in these runs. r²SCAN tends to overestimate a metal's moments, so they may be too large or spurious.", "The methods differ by over half on the largest moment, which is part of their spread.", "PBEsol's state has some spin, which PBEsol+SOC leaves out, so their difference needn't have the size, or even the sign, of spin–orbit coupling's own effect."]}, "run_times": ["r²SCAN relaxation of a bulk crystal, in VASP, 4 runs (1 to 2 atoms): 12 to 41 s each on 16 vCPUs (AMD EPYC, Intel Xeon).", "r²SCAN bands of a bulk crystal, in VASP (2 atoms): 330 s on 16 vCPUs (AMD EPYC).", "PBEsol relaxation of a bulk crystal, in VASP, 4 runs (1 to 2 atoms): 6 to 13 s each on 16 vCPUs (AMD EPYC).", "PBEsol bands of a bulk crystal, in VASP (2 atoms): 99 s on 16 vCPUs (AMD EPYC).", "RPBE relaxation of a bulk crystal, in VASP, 4 runs (1 to 2 atoms): 6 to 17 s each on 16 vCPUs (AMD EPYC, Intel Xeon).", "RPBE bands of a bulk crystal, in VASP (2 atoms): 109 s on 16 vCPUs (AMD EPYC).", "PBEsol bands with spin–orbit coupling of a bulk crystal, in VASP (2 atoms): 433 s on 16 vCPUs (AMD EPYC).", "PBEsol relaxation of a film, in VASP, 2 runs (5 atoms): 52 to 117 s each on 16 vCPUs (AMD EPYC).", "r²SCAN relaxation of a film, in VASP, 2 runs (5 atoms): 100 to 421 s each on 16 vCPUs (AMD EPYC, Intel Xeon).", "r²SCAN single point of a film, in VASP, 3 runs (5 atoms): 123 to 420 s each on 16 vCPUs (AMD EPYC).", "r²SCAN bands of a film, in VASP (5 atoms): 1,397 s on 16 vCPUs (AMD EPYC).", "r²SCAN single point of a bulk crystal, in VASP, 2 runs (1 to 2 atoms): 20 to 76 s each on 16 vCPUs (AMD EPYC).", "PBEsol bands of a film, in VASP (5 atoms): 688 s on 16 vCPUs (AMD EPYC).", "PBEsol single point of a film, in VASP (5 atoms): 156 s on 16 vCPUs (AMD EPYC).", "PBEsol single point of a bulk crystal, in VASP, 2 runs (1 to 2 atoms): 5 to 26 s each on 16 vCPUs (AMD EPYC).", "RPBE bands of a film, in VASP (5 atoms): 715 s on 16 vCPUs (AMD EPYC).", "RPBE single point of a film, in VASP (5 atoms): 129 s on 16 vCPUs (Intel Xeon).", "RPBE single point of a bulk crystal, in VASP, 2 runs (1 to 2 atoms): 26 to 37 s each on 16 vCPUs (AMD EPYC).", "PBEsol bands with spin–orbit coupling of a film, in VASP (5 atoms): 995 s on 16 vCPUs (Intel Xeon)."]}